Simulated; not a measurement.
{"formula": "Ir2ZnB", "space_group": "P6_3/mmc", "property": "orbital make-up of the electronic states", "method": {"name": "r²SCAN, with Löwdin's projections of the states", "program": "our DFT code", "known_error": "In our tests on 61 crystals, our DFT code and VASP agreed within 0.05 eV on a centre and 1 point on a share nine times in ten, but another choice of orbitals often changes a share by 10 to 60% of itself, and typically moves a centre by 0.1 eV, or by 0.3 for an early metal's d and 0.7 for a metal's p."}, "notes": ["Our DFT code projects the states on free atoms' orbitals, made orthogonal by Löwdin's method, and our own script averages over energy, so counts and shares are approximate.", "A shell's centre is the mean energy of the middle 80% of its filled states, over all its element's atoms, and its marks are the means around their 10% and 90% points. Its count includes its share of the bonds, so a formally empty shell has one too.", "In our tests against measurement (in arXiv:1505.05245 and arXiv:2007.11150), r²SCAN put the d states of Zn and Cd 1.6 to 3.2 eV too high.", "Energies are from the Fermi level, and states are counted down to −12 eV, or −17 for Zn 3d and B 2p. A shell may have gaps between its marks, so its centre is a mean and needn't be a level. Weight in a distant band can pull a mark far out, and the centre too.", "Densities of states are of both spins, and are converged to about 5%, except beside narrow peaks and in dips. Those at the Fermi level are averaged over about 0.1 eV, so beside a steep edge they take in its tail.", "The rest of the states lies in shells that aren't named, such as most elements' outer s, or in no orbital, as between the atoms. Most metals' empty p shells aren't projected on, so their neighbours' counts and shares take in part of that weight.", "These states are calculated without spin–orbit coupling, which would split Ir 5d."], "structure": {"cell": {"a": 2.793, "c": 14.513}, "sites": [["Ir", "4f", "1/3", "2/3", 0.1492], ["Zn", "2a", 0, 0, 0], ["B", "2b", 0, 0, 0.25]], "relaxed_in": "r²SCAN", "starting_structure": "a calculated one from the Open Quantum Materials Database"}, "values": {"filled_shells": {"Ir 5d": {"electrons_per_atom": 8.0, "centre_eV": -3.79, "lower_mark_eV": -7.3, "upper_mark_eV": -1.1}, "Zn 3d": {"electrons_per_atom": 10.0, "centre_eV": -7.46, "lower_mark_eV": -8.0, "upper_mark_eV": -6.6}, "B 2p": {"electrons_per_atom": 2.4, "centre_eV": -5.47, "lower_mark_eV": -9.0, "upper_mark_eV": -1.8}}, "states_at_the_fermi_level_per_eV_per_atom": 0.34, "mean_states_per_eV_per_atom_in_ranges_from_the_fermi_level": {"−1.5 to 0 eV": 0.5, "−0.3 to 0 eV": 0.35, "0 to 0.3 eV": 0.34, "0 to 1.5 eV": 0.38}, "shares_at_the_fermi_level_percent": {"Ir 5d": 68, "B 2p": 12, "Zn 3d": 1, "the rest": 19}, "states_at_the_fermi_level_per_eV_per_atom_of_its_element": {"Ir 5d": 0.47, "Zn 3d": 0.015, "B 2p": 0.16}}, "ground_state": {"method": "r²SCAN", "program": "our DFT code", "energy_above_hull_meV_per_atom": 23, "magnetic_order": "none"}, "notes_on_the_results": {"notes": ["Within 1.5 eV of the Fermi level the density of states, per eV and atom and averaged over about 0.1 eV, is highest (0.96) at the lower end of that range. Within 1.5 eV of the Fermi level it is lowest (0.29) at +1.40 eV.", "The remaining notes are on the crystal's structure and ground state.", "Another structure of this formula, one from Alexandria in space group Cmcm, lies 17 meV per atom below the crystal."]}, "run_times": {"this_property": ["Our DFT code, r²SCAN single point with density of states (8 atoms, 675 k-points, 3,645-point k-mesh for the density of states): 27 s on 4 vCPUs (AMD EPYC)."]}}